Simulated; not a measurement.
{"formula": "Sr2AmNbO6", "space_group": "P2_1/c", "property": "effective masses", "method": {"name": "r²SCAN without spin–orbit coupling or phonons, as the bare bands' conductivity masses, averaged over each edge's carriers at 300 K", "program": "The DFT code and BoltzTraP2 26.3.1"}, "notes": ["A carrier's mass is the harmonic mean over directions.", "The distance to the next band is the least at one k-point, among the states within 0.1 eV of the edge.", "A density-of-states mass is that of one band with both spins which would hold as many carriers.", "The moments are held in their order, which a real crystal may have lost at 300 K. Another order, even of nearly the same energy, can halve or double a heavy mass.", "In reality an actinide's 5f bands are much changed by spin–orbit coupling and by correlation, which are left out, so the figures for any edge that is made of them are only a rough guide.", "Coordinates of k are in the reciprocal axes of the conventional cell.", "The remaining notes are on the crystal's structure and ground state.", "Nearly all the compounds of Am from which the hull is built are copies of like elements' compounds, so a missing competing phase is likelier than usual.", "A partly filled 5f shell has several states in r²SCAN, and a calculation can end in one that is up to 0.1 eV per atom above the lowest, with another gap and another ranking of the magnetic orders. In our tests against measurement, r²SCAN bound trivalent americium too weakly, by about 0.8 eV for each Am atom, and tetravalent by 0.4. So it can make americium divalent where it really isn't.", "The ground state's moments on americium are the spins alone, without the orbital moments that spin–orbit coupling brings. In trivalent americium, the usual kind, the orbital moment cancels the spin, so americium may really have no moment.", "r²SCAN puts the filled 5f levels of americium too high and the empty ones too low, so the real gap may be much wider than r²SCAN's, as it was by 1.5 to 2 eV in our tests of three dioxides.", "The ground state's two gaps alone don't show whether spin–orbit coupling has inverted the bands.", "With spin–orbit coupling a gap in r²SCAN is usually too narrow, unless the bands are inverted, so it needn't be nearer the real one than the gap without.", "r²SCAN can choose the wrong magnetic order, or give one to a crystal that really has none."], "caution": "Some of these results are doubtful; see the notes after them.", "structure": {"cell": {"a": 5.875, "b": 5.987, "c": 10.15, "beta": 125.04}, "sites": [["Sr", "4e", 0.2594, 0.0425, 0.7484], ["Am", "2a", 0, 0, 0], ["Nb", "2d", 0.5, 0, 0.5], ["O", "4e", 0.1765, 0.0385, 0.2695], ["O", "4e", 0.271, 0.6909, 0.0436], ["O", "4e", 0.3714, 0.2285, 0.0567]], "relaxed_in": "r²SCAN", "starting_structure": "a guess, made by putting other elements into another crystal's structure, with its cell estimated from like compounds, by learned potentials and a fit to DFT's volumes"}, "values": {"electron_mass_mₑ": 3.8, "electron_masses_by_direction_mₑ": {"at 22° from the normal to the bc plane": 3.3, "at 2° from [10−1]": 3.8, "along b": 4.7}, "electron_density_of_states_mass_mₑ": 2.3, "effective_density_of_conduction_states_at_300_K_per_cm3": 8.9e+19, "conduction_bottom_at": "zone-boundary point k = (0.5, 0, 0)", "distance_to_the_next_conduction_band_of_its_spin_eV": 0.0, "distance_to_the_conduction_bottom_of_the_other_spin_eV": 1.04, "hole_mass_mₑ": 5.1, "hole_masses_by_direction_mₑ": {"along b": 3.7, "at 3° from [10−1]": 5.7, "at 22° from the normal to the bc plane": 7.2}, "hole_density_of_states_mass_mₑ": 3.3, "effective_density_of_valence_states_at_300_K_per_cm3": 1.5e+20, "valence_top_at": "Γ", "distance_to_the_next_valence_band_of_its_spin_eV": 0.0, "distance_to_the_valence_top_of_the_other_spin_eV": 2.56}, "ground_state": {"method": "r²SCAN", "program": "dft", "energy_above_hull_meV_per_atom": 10, "magnetic_order": "ferromagnetic", "kind_of_order_is_decided_in_this_method": false}, "notes_on_the_results": {"notes": ["HSE06 puts the conduction bottom at Γ, so the electrons' masses may differ from these.", "The gap of these bands, 0.45 eV, is well under HSE06's, 2.76, so their edges may be other states than the real ones, or have other shapes.", "The remaining notes are on the crystal's structure and ground state.", "The magnetic order is undecided, since the lowest states are too close to rank with confidence.", "The gap depends on the order: in r²SCAN and on the same k-points, another state, with opposed spins and no net moment, has a gap that is 0.07 eV wider."], "on_the_method": {"known_error": "We have no test on magnets or on bands as narrow as its electrons' and holes', whose masses depend strongly on the functional, and whose real carriers often hop as small polarons."}}, "run_times": {"this_property": ["r²SCAN single point with band energies, 5 runs (20 atoms, 192 k-points, spin-polarised): from 65 s (bands at 161 k-points) to 3.6 min (bands at 320 k-points) on 16 vCPUs, summing to 12 min.", "BoltzTraP2, band interpolation and Boltzmann transport (20 atoms, 6 bands, 474 irreducible k-points): 4 s on 4 vCPUs (Intel Xeon).", "Together these used 3.3 vCPU-hours."]}}